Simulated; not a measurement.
{"formula": "Sr8Mn3N9", "space_group": "P2_1/c", "property": "altermagnetism and spin splitting", "method": {"name": "r²SCAN", "program": "dft", "known_error": "Its classing of a given order agreed with a second analysis for all 137 antiferromagnets in our tests, so it is as sure as the calculated order and structure."}, "notes": ["The remaining notes are on the crystal's structure and ground state.", "r²SCAN can choose the wrong magnetic order, or give one to a crystal that really has none."], "caution": "The crystal's structure or ground state is in some doubt; see the notes after the results.", "values": {"is_altermagnet": false, "largest_spin_moment_within_a_sphere_μB": 1.49, "best_other_order_less_best_altermagnet_meV_per_magnetic_atom": -1.5}, "structure": {"cell": {"a": 7.545, "b": 10.633, "c": 18.863, "beta": 106.42}, "sites": [["Sr", "4e", 0.0116, 0.1202, 0.1463], ["Sr", "4e", 0.0725, 0.6216, 0.1431], ["Sr", "4e", 0.1921, 0.1288, 0.5507], ["Sr", "4e", 0.2171, 0.878, 0.0669], ["Sr", "4e", 0.2529, 0.6318, 0.7706], ["Sr", "4e", 0.274, 0.1262, 0.7805], ["Sr", "4e", 0.4778, 0.627, 0.4172], ["Sr", "4e", 0.4795, 0.1252, 0.4237], ["Mn", "4e", 0.2028, 0.1286, 0.9374], ["Mn", "4e", 0.2027, 0.6209, 0.9308], ["Mn", "4e", 0.4573, 0.6268, 0.2529], ["N", "4e", 0.0036, 0.6268, 0.8522], ["N", "4e", 0.0253, 0.1391, 0.8535], ["N", "4e", 0.1501, 0.1264, 0.0183], ["N", "4e", 0.1715, 0.6193, 0.0192], ["N", "4e", 0.256, 0.616, 0.2829], ["N", "4e", 0.3499, 0.0553, 0.197], ["N", "4e", 0.4254, 0.7297, 0.1831], ["N", "4e", 0.421, 0.1193, 0.9326], ["N", "4e", 0.4285, 0.6241, 0.9227]], "relaxed_in": "r²SCAN", "starting_structure": "a measured one from the Crystallography Open Database"}, "ground_state": {"method": "r²SCAN", "program": "dft", "energy_above_hull_meV_per_atom": 4, "magnetic_order": "antiferromagnetic"}, "notes_on_the_results": {"notes": ["In the calculated order, spins are opposed in all of the Mn2–Mn3 pairs at 5.08 Å and in none of the Mn1–Mn1 pairs at 5.15 Å. An element's sites are numbered as they come in the structure. The real crystal's pattern can be another.", "It isn't an altermagnet, since a translation takes one spin's atoms to the other's, which makes the two spins' bands the same at every k-point. Of the orders that were searched, the best altermagnet lies 1.5 meV per Mn higher. That compares the best order of each sort on the structure and k-points of the search's rougher runs, and so leaves out what each gains by relaxing.", "The remaining notes are on the crystal's structure and ground state.", "Calculated moments can open a gap as narrow as this crystal's in one that is really a metal, as r²SCAN's do in TaSe₂, though a real gap may also be wider."]}}